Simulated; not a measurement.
{"formula": "Fe12N5", "space_group": "P-31m", "property": "relaxed structure and formation energy", "method": {"name": "r²SCAN", "program": "dft", "known_error": "On magnetic metals in our tests, it missed measured formation enthalpies by 0.08 eV per atom and volumes by 2% on average. Its competing phases and elements may have used any of our builds. Put on one zero, their energies agreed within 0.13 meV per atom in nine of ten, but about one magnetic run in fifty ended in another state."}, "notes": ["A learned potential took the relaxation's first steps, and DFT finished it. No distortion of lower symmetry was looked for, except any that an order of spins or orbitals brings, so the crystal may be unstable against one.", "The hull is built from a list of measured and predicted phases of these elements, in the same method. Most of those were relaxed by a learned potential and then loosely by DFT, which in a few left the potential's cell as it was.", "In our tests the cohesive energies of 22 transition metals missed by 0.4 eV per atom on average, and a compound carries its elements' errors in proportion.", "The states at the Fermi level are averaged over about 0.1 eV.", "A label such as Fe1 counts that element's sites, in the structure's order.", "Our list of phases has no other structure of this formula, so none was compared.", "r²SCAN can give a metal moments that are too large, or that the real one lacks, and can choose the wrong order."], "caution": "Some of these results are doubtful; see the notes after them.", "structure": {"cell": {"a": 9.592, "c": 4.364}, "sites": [["Fe", "6k", 0.1741, 0, 0.2385], ["Fe", "6k", 0.3315, 0, 0.7646], ["Fe", "12l", 0.1792, 0.5114, 0.2465], ["N", "1a", 0, 0, 0], ["N", "3f", 0.5, 0, 0], ["N", "6j", 0.168, 0.832, 0.5]], "relaxed_in": "r²SCAN", "before_relaxation": {"source": "a calculated one from the Open Quantum Materials Database", "space_group": "P-31m", "cell": {"a": 9.356, "c": 4.298}, "sites": [["Fe", "6k", 0.1661, 0, 0.2538], ["Fe", "6k", 0.3359, 0, 0.7462], ["Fe", "12l", 0.1736, 0.5083, 0.2482], ["N", "1a", 0, 0, 0], ["N", "3f", 0.5, 0, 0], ["N", "6j", 0.1714, 0.8286, 0.5]]}}, "values": {"formation_energy_eV_per_atom": -0.008, "energy_above_hull_meV_per_atom": 94, "cohesive_energy_eV_per_atom": 4.71, "band_gap_eV": 0.0, "states_at_fermi_level_per_eV_per_atom": 0.6, "unenhanced_sommerfeld_coefficient_mJ_per_K2_per_mol_of_atoms": 1.41, "density_g_per_cm3": 7.07, "volume_Å3_per_atom": 10.23, "magnetic_order": "ferrimagnetic", "kind_of_order_is_decided_in_this_method": false, "net_moment_μB_per_formula_unit": 16.8, "dimensions_of_bonding": 3, "is_polar": false, "nearest_neighbours_Å": {"Fe–N": 1.92}, "neighbours": {"Fe1": "3 N (2 at 1.95 and 1 at 1.97 Å) and 12 Fe at 2.56 to 2.89 Å", "Fe2": "3 N (1 at 1.92 and 2 at 1.97 Å) and 12 Fe at 2.56 to 2.84 Å", "Fe3": "2 N at 1.97 and 1.98 Å (126° apart) and 11 Fe at 2.57 to 2.84 Å", "N1": "6 Fe at 1.97 Å [NFe₆ octahedron, angles 85 to 95°]", "N2": "6 Fe (2 at 1.92 and 4 at 1.98 Å) [NFe₆ octahedron, angles 83 to 97°]", "N3": "6 Fe (2 at 1.95 and 4 at 1.97 Å) [NFe₆ octahedron, angles 85 to 93°]"}, "lowest_mixture_of_other_formulas": [{"formula": "Fe8N", "space_group": "I4/mmm", "share_of_atoms": 0.529, "formation_energy_eV_per_atom": -0.06, "structure_is_from": "the Materials Project"}, {"formula": "FeN", "space_group": "F-43m", "share_of_atoms": 0.471, "formation_energy_eV_per_atom": -0.15, "structure_is_from": "the Materials Project"}], "energy_above_that_mixture_meV_per_atom": 94}, "measured": ["Measured: volume 9.40 Å³/atom (diffraction)."], "notes_on_the_results": {"notes": ["Through their 3 N, Fe1 and Fe2 each share an edge with 1 Fe, and corners with 13 Fe (Fe–N–Fe 85 to 180°). Through its 2 N, Fe3 shares corners with 10 Fe (Fe–N–Fe 83 to 180°).", "The formation energy is relative to ferromagnetic bcc Fe and N₂ molecules.", "The relaxed crystal is itself among the listed phases, one from the Materials Project, and the Materials Project or the COD lists a sample in its space group.", "The magnetic order is undecided, since the runs disagree on how the lowest states rank.", "In its magnetic order, a distortion shifts atoms by up to 0.09 Å, which is averaged out in the structure that is given. Before that averaging, half of Fe2 has 3 N (1 at 1.86 and 2 at 1.93 Å) and half has 3 N (1 at 1.97 and 2 at 2.00 Å); half of Fe1 has 3 N (1 at 1.95 and 2 at 1.96 Å) and half has 3 N (2 at 1.95 and 1 at 1.99 Å); half of Fe3 has 2 N at 1.96 and 2.00 Å and half has 2 N at 1.97 and 1.99 Å."]}, "run_times": {"relaxation_and_ground_state": ["The learned potential PET-OMat, first guess at the structure, which DFT may not use (34 atoms): 7 s on 4 vCPUs (AMD EPYC).", "r²SCAN single point, 93 runs: from 12 s (34 atoms, 128 k-points, light settings) to 5.4 min (34 atoms, 128 k-points, spin-polarised, light settings) on 16 vCPUs, summing to 2.8 h.", "r²SCAN relaxation, 5 runs (spin-polarised): from 85 s (34 atoms, 144 k-points, 7 steps) to 4.9 min (68 atoms, 56 k-points, 10 steps) on 16 vCPUs (Intel Xeon), summing to 16 min.", "r²SCAN relaxation (34 atoms, 144 k-points, spin-polarised, 12 steps): 30 min on 16 vCPUs (Intel Xeon).", "r²SCAN single point (34 atoms, 128 k-points, spin-polarised, light settings): 91 s on 16 vCPUs (Intel Xeon).", "r²SCAN single point with band energies (34 atoms, 396 k-points, bands at 110 k-points, spin-polarised): 3.2 min on 16 vCPUs (Intel Xeon).", "Together these used 59 vCPU-hours."]}}